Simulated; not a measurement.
{"formula": "LiMgPO4", "space_group": "Pnma", "property": "band gap", "method": {"name": "HSE06, without phonons or spin–orbit coupling, but for the values that name the coupling", "program": "dft"}, "values": {"band_gap_eV": 7.6, "gap_type": "direct", "valence_top_at": "Γ", "conduction_bottom_at": "Γ", "least_direct_gap_eV": 7.6, "band_gap_with_spin_orbit_eV": 7.6}, "structure": {"cell": {"a": 10.118, "b": 5.891, "c": 4.679}, "sites": [["Li", "4a", 0, 0, 0], ["Mg", "4c", 0.2226, 0.25, 0.4821], ["P", "4c", 0.4057, 0.25, 0.9165], ["O", "4c", 0.0478, 0.25, 0.7012], ["O", "4c", 0.3996, 0.25, 0.242], ["O", "8d", 0.1658, 0.5432, 0.2791]], "relaxed_in": "r²SCAN", "starting_structure": "a measured one from the Crystallography Open Database"}, "ground_state": {"method": "r²SCAN", "program": "dft", "energy_above_hull_meV_per_atom": 0, "band_gap_eV": 6.48, "magnetic_order": "none"}, "notes_on_the_results": {"notes": ["Spin–orbit coupling doesn't change the gap in r²SCAN on this structure, and so is taken not to change HSE06's."], "on_the_method": {"known_error": "In our tests on 19 crystals other than halides to which it gave over 6 eV, HSE06 missed the measured gap, mostly an edge of absorption, by 0.65 eV on average, and was usually too narrow."}}, "run_times": {"this_property": ["HSE06 single point with band energies (28 atoms, 16 k-points, bands at 3 k-points): 19 s on 16 vCPUs (AMD EPYC).", "r²SCAN+SOC single point with band energies (28 atoms, 36 k-points, with a search for the band edges over many further k-points): 16 s on 16 vCPUs (AMD EPYC).", "Together these used 9.3 vCPU-minutes.", "Of these, the runs added for a study of the band edges with spin–orbit coupling (methods run: r²SCAN+SOC) used 4.3 vCPU-minutes.", "A calculation may also rest on runs that weren't added for it."]}}